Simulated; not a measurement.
{"formula": "Sc4GeTe3", "space_group": "Cmmm", "property": "surface energy and work function", "of": {"face": "(1 1 0)", "termination": "half a plane of Te, with 2 Sc at 1.85 Å beneath it as cut"}, "method": {"name": "r²SCAN on a slab", "program": "dft", "known_error": "In our r²SCAN tests, work functions were 0.2 eV too low on average and up to 0.7 (37 faces of 16 crystals), and five elements' mean surface energies within 21% of measurement; compounds' are untested."}, "notes": ["The surface stress is rough: in our test on one face of a metal, it went from 0.8 to 1.9 N/m with the mesh and the thickness.", "The cut leaves half of one plane on each side, and a face that ends in a whole plane can have very different values.", "The cut breaks 20.6 Sc–Te (2.91 to 3.12 Å) bonds per nm², for the two new faces together.", "The slab is bare and stoichiometric. A learned potential (PET-OMat) chose its cut and starting positions, from which r²SCAN relaxed it. A reconstruction may have been missed, and no other thickness was tried.", "The values leave out spin–orbit coupling."], "structure": {"cell": {"a": 8.271, "b": 11.621, "c": 4.076}, "sites": [["Sc", "4g", 0.2794, 0, 0], ["Sc", "4j", 0, 0.2689, 0.5], ["Ge", "2c", 0.5, 0, 0.5], ["Te", "2d", 0, 0, 0.5], ["Te", "4e", 0.25, 0.25, 0]], "relaxed_in": "r²SCAN", "starting_structure": "a calculated one from the Alexandria database", "slab": {"atoms": 32, "thickness_A": 13.5, "surface_cell": {"a": 7.13, "b": 8.15, "gamma": 90.0}}}, "values": {"surface_energy_J_per_m2": 0.87, "work_function_eV": 4.5, "tensile_surface_stress_averaged_over_directions_N_per_m": 0.5, "outer_atoms_move_out_from_slab_middle_A": {"Te": {"least": -0.11, "greatest": 0.07}}}, "ground_state": {"method": "r²SCAN", "program": "dft", "energy_above_hull_meV_per_atom": 15, "magnetic_order": "none"}, "run_times": {"this_property": ["The learned potential PET-OMat, first guess at the structure, which DFT may not use (8 atoms): 9 s on 4 vCPUs (Intel Xeon).", "The learned potential PET-OMat, screening and relaxations of candidate slabs, 3 runs (at most 112 atoms): from 35 s (1 face) to 2.7 min (13 faces) on 16 vCPUs (AMD EPYC), summing to 4.2 min.", "r²SCAN relaxation in a fixed cell, 3 runs (cell with vacuum): from 34 s (24 atoms, 45 k-points, 5 steps) to 54 s (32 atoms, 30 k-points, 4 steps) on 16 vCPUs (AMD EPYC), summing to 2.1 min.", "r²SCAN single point, 6 runs: from 21 s (8 atoms, 1,127 k-points) to 69 s (32 atoms, 56 k-points, cell with vacuum) on 16 vCPUs (AMD EPYC), summing to 4.0 min.", "Together these used 2.8 vCPU-hours.", "These runs were for 3 cuts of its faces together."]}}